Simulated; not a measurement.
{"formula": "ZnSe", "space_group": "F-43m", "property": "a dopant's or impurity's charge states, levels and formation energy", "of": {"defect": "interstitial Na"}, "series": ["Guests between the atoms in ZnSe (F-43m)", "Na between the atoms in different crystals"], "results": {"r²SCAN": {"method": {"name": "r²SCAN supercell at one k-point, searched from several starting structures in PBEsol, corrected for its size, and set against HSE06's band edges, with the energies of the states that are stable or nearly so from a larger supercell of 128 atoms", "program": "VASP 6.6.1 for the supercells and the alignment of the band edges, and our DFT code for the host's permittivities, gap in HSE06 and competing phases, with our own scripts for the search, the relaxations and the size correction", "known_error": "As it's run here, against 10 measured levels of interstitials (all in Si or Ge), this method was 0.08 eV off on average, or 7% of the gap (18% at worst), where guessing mid-gap is 27% off. Any that it didn't find in the gap (2) count as at its edge. That passed our mark. The tests of the method as it's run here weren't blind: the calculation, and our rules for which values count, were refined after results on those cases had been seen, though nothing was fitted to them. Formation energies were checked only for 8 interstitial 3d metals in Si, and were 0.43 eV (16%) from measured ones on average, and mostly too low.", "formation_energies": "They are VASP's, all raised by 0.02 eV, which is our DFT code's difference from it on single points at a charge of +1, each with its own elements. That is because VASP's PAW files here are lighter."}, "values": {"host_band_gap_in_HSE06_eV": 2.42, "stable_charges": [1, 0], "transition_levels": [{"charges": "+1/0", "rests_on": "a hydrogen-like model with r²SCAN's band mass", "above_valence_band_eV": 2.4, "below_conduction_band_eV": 0.02, "kind": "shallow donor"}], "formation_energy_with_fermi_level_at_valence_band_top_eV": {"+1": -0.31, "0": 2.09}, "formation_energy_with_fermi_level_in_mid_gap_eV": 0.9, "growth_for_these_energies": {"favours_the_defect": "most", "chemical_potentials_from_elements_at_0_K_eV": {"Na": -1.11}, "in_equilibrium_with": ["solid NaZn₁₃ from the Materials Project", "solid Na₄Zn₃Se₅ from the Materials Project"]}}, "bader_charges": {"method": "Bader's partition of r²SCAN's density in our DFT code, on VASP's structures and spins, in units of e. They are usually much smaller than formal charges.", "by_the_cell's_charge": {"+1": {"guest": 0.81, "nearest_neighbours": [{"element": "Zn", "count": 4, "mean_charge": 0.79, "in_the_perfect_crystal": 0.84}, {"element": "Se", "count": 6, "mean_charge": -0.88, "in_the_perfect_crystal": -0.84}]}}}, "second_code": {"method": "Our DFT code repeated the stable states in r²SCAN as single points on VASP's structures and spins, with its own PAW files and its own energies of the elements. It then searched each for a lower electronic state, with the spin free and the atoms held. The structures, the band edges, any change in a larger supercell and any hydrogen-like estimate are taken from the first calculation, so those aren't checked.", "formation_energy_from_the_elements_in_mid_gap": {"VASP_eV": -0.24, "dft_eV": -0.21, "difference_as_percent": 10.0}, "search_by_charge": {"+1": "It found no state more than 0.05 eV lower."}}}, "HSE06": {"method": {"name": "HSE06 supercell at one k-point, with the atoms relaxed from where r²SCAN left them after a search in PBEsol, and corrected for its size, with r²SCAN's changes of energy in a larger supercell of 128 atoms", "program": "Our DFT code, after the semilocal runs in VASP 6.6.1, with our own scripts for the search, the relaxations and the size correction", "known_error": "As it's run here, against 9 measured levels of interstitials (all in Si or Ge), this method was 0.13 eV off on average, or 12% of the gap (28% at worst), where guessing mid-gap is 26% off. Any that it didn't find in the gap (2) count as at its edge. That missed our pass mark, since it lacked over a fifth of the levels. It gave no value for 1 more. The tests of the method as it's run here weren't blind: the calculation, and our rules for which values count, were refined after results on those cases had been seen, though nothing was fitted to them."}, "values": {"host_band_gap_eV": 2.42, "stable_charges": [1, 0], "transition_levels": [{"charges": "+1/0", "rests_on": "a hydrogen-like model with r²SCAN's band mass", "above_valence_band_eV": 2.4, "below_conduction_band_eV": 0.02, "kind": "shallow donor"}]}, "second_code": {"method": "For a random sample, VASP repeated this study in HSE06 with its own PAW files, from the same structures of r²SCAN's, which it relaxed. It shares the host's gap, the step from the supercell's k-point to the valence-band top, the permittivity and r²SCAN's changes in a larger supercell. It tried only the spins that r²SCAN had, and made no search for a lower state.", "formation_energy_from_the_elements_in_mid_gap": {"dft_eV": -0.04, "VASP_eV": -0.03}, "result": "Neither code has a settled deep level."}}, "DD-RSH-CAM": {"method": {"name": "DD-RSH-CAM supercell at one k-point, with the atoms relaxed from where r²SCAN left them after a search in PBEsol, and corrected for its size, with r²SCAN's changes of energy in a larger supercell of 128 atoms", "program": "Our DFT code, after the semilocal runs in VASP 6.6.1, with our own scripts for the search, the relaxations and the size correction", "known_error": "As it's run here, against 9 measured levels of interstitials (all in Si or Ge), this method was 0.23 eV off on average, or 20% of the gap (54% at worst), and mostly too high, where guessing mid-gap is 26% off. Any that it didn't find in the gap (2) count as at its edge. That missed our pass mark, since it lacked over a fifth of the levels. It gave no value for 1 more. The tests of the method as it's run here weren't blind: the calculation, and our rules for which values count, were refined after results on those cases had been seen, though nothing was fitted to them."}, "values": {"host_band_gap_eV": 3.08, "stable_charges": [1, 0], "transition_levels": [{"charges": "+1/0", "rests_on": "a hydrogen-like model with r²SCAN's band mass", "above_valence_band_eV": 3.06, "below_conduction_band_eV": 0.02, "kind": "shallow donor"}]}, "second_code": {"method": "For a random sample, VASP repeated this study in DD-RSH-CAM with its own PAW files, from the same structures of r²SCAN's, which it relaxed. It shares the host's gap, the step from the supercell's k-point to the valence-band top, the permittivity and r²SCAN's changes in a larger supercell. It tried only the spins that r²SCAN had, and made no search for a lower state."}}}, "agreement": "The functionals r²SCAN, HSE06 and DD-RSH-CAM agree that this defect can turn positive (a donor level), and that it is stable at a charge of +1 and 0. A level counts here however deep it is, and needn't dope the crystal. The one level that can be compared is (+1/0): r²SCAN, HSE06 and DD-RSH-CAM make it shallow by the same hydrogen-like model, and differ by under 1% of the gap. These results aren't independent: the hybrids start from r²SCAN's structures and spins, or from each other's, and try no other charge, and r²SCAN takes HSE06's band edges.", "formation_energy_from_the_elements_in_mid_gap": {"about": "The guest comes from its element at 0 K, and any atom that it replaces returns to its own, so no compound limits their chemical potentials. The Fermi level is in the middle of HSE06's gap, and each method has its own lowest charge there. The elements have r²SCAN's structures and magnetic orders in each method, but for weak moments and moves worth under 0.05 eV, and any change that r²SCAN found in a larger supercell is added in each. Unless it's noted otherwise, the r²SCAN and rev-vdW-DF2 values are VASP's, shifted by our DFT code's difference from it on single points in r²SCAN. The HSE06 value comes from the same code and supercells as its levels, with no dispersion forces. The rev-vdW-DF2 value comes from single points in VASP on r²SCAN's structures and spins, at each charge within 0.5 eV of the lowest in r²SCAN. HSE06's and rev-vdW-DF2's formation energies haven't been checked against measurements.", "r²SCAN": {"program": "VASP, shifted towards our DFT code", "charge": 1, "energy_eV": -0.21}, "HSE06": {"program": "our DFT code", "charge": 1, "energy_eV": -0.04, "by_charge_with_fermi_level_at_valence_band_top_eV": {"+1": -1.25}}, "rev-vdW-DF2": {"program": "VASP, shifted towards our DFT code", "charge": 1, "energy_eV": -0.07}, "agreement": {"on_the_sign": "too near zero to tell", "spread_eV": 0.17, "spread_as_percent_of_the_mean_size": 159}}, "explaining_quantities": {"about": "These are for the first supercell, and the charges that came out stable, except those whose energy is only an estimate. Each functional relaxes from the last one's structure, and stops once it's predicted to gain under 8 meV more (16 in r²SCAN, after its first step), so distances may be a few hundredths of an Å off its own minimum, or still the last one's. One k-point can split bonds that should be equal, by as much as 6% for a soft centre in a narrow gap, and so a splitting of that size doesn't show a real distortion. A guest's move off its site may be false too. Orbitals are Kohn–Sham ones at the supercell's one k-point, which misses the band edges, and count from that functional's own valence-band top with no correction for the cell's charge, so they aren't transition levels. The nearest atoms needn't all be bonded.", "host_band_edges_on_r²SCAN's_structure_with_the_mean_potentials_aligned": {"r²SCAN": {"valence_band_top_eV": 0.0, "conduction_band_bottom_eV": 1.86}, "HSE06": {"valence_band_top_eV": -0.34, "conduction_band_bottom_eV": 2.08}}, "host_static_permittivity_in_r²SCAN_principal_values": [9.5, 9.5, 9.5], "r²SCAN": {"moments_and_shares": "within VASP's atomic spheres", "by_charge": {"+1": {"no_atom_moved_in_this_functional": true, "nearest_atoms_Å": {"Zn": [2.66, 2.66, 2.66, 2.67], "Se": [2.83, 2.84, 2.84, 2.84, 2.84, 2.85]}, "largest_move_of_a_host_atom_Å": 0.21, "the_cell's_moment_μB": 0, "highest_filled_orbital": {"eV": -0.12, "percent_on_the_guest": 0}, "lowest_empty_orbital": {"eV": 2.85, "percent_on_the_guest": 0}}}}, "HSE06": {"moments_and_shares": "Hirshfeld's and Voronoi's, in our DFT code", "by_charge": {"+1": {"no_atom_moved_in_this_functional": true, "nearest_atoms_Å": {"Zn": [2.66, 2.66, 2.66, 2.67], "Se": [2.83, 2.84, 2.84, 2.84, 2.84, 2.85]}, "largest_move_of_a_host_atom_Å": 0.21, "the_cell's_moment_μB": 0, "highest_filled_orbital": {"eV": -0.16, "percent_on_the_guest": 0}, "lowest_empty_orbital": {"eV": 3.47, "percent_on_the_guest": 1}}}}, "DD-RSH-CAM": {"moments_and_shares": "Hirshfeld's and Voronoi's, in our DFT code", "by_charge": {"+1": {"nearest_atoms_Å": {"Zn": [2.67, 2.67, 2.68, 2.68], "Se": [2.81, 2.81, 2.81, 2.81, 2.82, 2.82]}, "largest_move_of_a_host_atom_Å": 0.22, "the_cell's_moment_μB": 0, "highest_filled_orbital": {"eV": -0.17, "percent_on_the_guest": 0}, "lowest_empty_orbital": {"eV": 4.11, "percent_on_the_guest": 1}}}}}, "structure": {"host": {"relaxed_in": "r²SCAN", "relaxed_by": "our DFT code", "cell": {"a": 5.667}, "sites": [["Zn", "4a", 0, 0, 0], ["Se", "4c", 0.25, 0.25, 0.25]], "starting_structure": "a measured one from the Crystallography Open Database"}, "defect_in_r²SCAN": {"supercell_vectors_Å": [[-8.5, 0.0, 8.5], [0.0, 8.5, 8.5], [-8.5, 8.5, 0.0]], "the_16_nearest_atoms_from_the_guest_by_charge_Å": {"+1": [["Zn", -1.54, -1.54, 1.53], ["Zn", 1.54, 1.54, 1.53], ["Zn", 1.53, -1.53, -1.54], ["Zn", -1.54, 1.54, -1.54], ["Se", 0.0, 2.83, 0.0], ["Se", 0.0, -0.01, 2.84], ["Se", -2.84, -0.01, 0.0], ["Se", 2.84, -0.01, 0.0], ["Se", 0.0, -0.01, -2.84], ["Se", 0.0, -2.85, 0.0], ["Zn", -1.43, 1.43, 4.25], ["Zn", 1.43, -1.43, 4.25], ["Zn", 4.25, -1.43, 1.43], ["Zn", -4.26, 1.43, 1.43], ["Zn", 1.43, -4.26, 1.42], ["Zn", -1.43, 4.25, 1.43]]}}}, "notes": {"on all the methods": ["Charges from +1 to −1 were calculated, in a supercell of 54 atoms whose images lie 12.0 Å apart. There, at one mean-value k-point, away from Γ, VASP relaxed 20 defect structures with PBEsol, and then, with r²SCAN, the best at each charge that the defect held. A relaxation stops, often at its first step in the second functional, once it is predicted to gain under 4 meV more in the first or 8 meV in the second (16 after its first step), and that gain is counted. One that runs out of steps may have up to 50 meV left. The size correction (after Kumagai and Oba) uses a static permittivity of 9.5. Of the structures in PBEsol, 12 began from random places, at a charge of +1. Where PBEsol left other forms near the best there, the lowest few were relaxed in r²SCAN too. That stage found no clearly lower state that is counted.", "Only its likeliest places and some random ones were calculated, so a lower one may have been missed.", "A guest that takes a host atom's site, and leaves that atom between the others, can count as this defect too, but the search often misses such forms. The values aren't compared with those of the two as separate defects, which may cost less.", "Only the nearest neighbours are listed, so longer bonds may be left out.", "Every value leaves out spin–orbit coupling, which in r²SCAN narrows the host's gap by 0.12 eV (7%).", "The host was relaxed with its symmetry kept. On a coarser k-mesh that both codes took, VASP's gap with the supercell's PAW files differs from our DFT code's in HSE06 by −0.020 eV (−0.8%), and in DD-RSH-CAM by −0.033 eV (−1.1%).", "DD-RSH-CAM's share of exact exchange comes from the electronic permittivity in r²SCAN, and wasn't made self-consistent. Fitted to the screening in the random-phase approximation on r²SCAN's bands, its inverse range is 1.23 Å⁻¹.", "The search can still miss a lower structure. In 91 settled defects of a random sample, twelve further random starting structures at each charge that they held lowered the least energy at some Fermi level by over 0.1 eV in 11, in r²SCAN's first supercell. The median of those falls was 0.4 eV (17% of the gap), and the largest 1.9 eV. Counting unstable charges too, 27 of 424 states fell by over 0.1 eV. This record's values include no such further random structures.", "To scale any error here, 0.1 eV is 4.1% of this crystal's gap in HSE06. The tests and other runs of ours that the methods' notes cite mostly used earlier builds of the programs."], "on r²SCAN": ["Aligned by the mean electrostatic potential, HSE06's valence-band top lies 0.34 eV below r²SCAN's, and its conduction-band bottom 0.22 eV above r²SCAN's, whose gap is 1.86 eV with the supercell's settings. Unless it is said below, a deep level stays put while those edges move, so its depth changes by that edge's shift.", "With r²SCAN, VASP also relaxed the states that are stable or nearly so in a larger supercell, of 128 atoms whose images lie 16.0 Å apart, and corrected them likewise. That changed their energies by −0.03 eV at +1. The results include those changes, while the structures are the first cell's. Any other charge takes the change of the nearest one that was repeated. Counting from the valence-band top, the first cell alone gave (+1/0) shallow, about 0.021 eV from the conduction-band bottom by a hydrogen-like model.", "The level (+1/0) is shallow: no deeper state of its electron was found by a search that began in PBEsol, and a hydrogen-like model with a calculated band mass of 0.14 free-electron masses binds it by roughly 0.021 eV.", "At a charge of +1, it has 4 Zn at 2.66 Å and 6 Se at 2.84 Å.", "From its element at 0 K, whatever else that would form, it costs 1.11 eV less.", "With the Fermi level less than 0.31 eV above the valence-band top its energy is below zero, so it would form until it had pushed the Fermi level back.", "HSE06 often makes so wide a gap too narrow, by a few tenths of an eV or, in the widest, by over 2 eV, so levels may lie further from one edge or both than is given, and one just inside the true gap may be missed. The edges' error also passes into the formation energies of charged states, and of those with a shallow or localised carrier.", "The chemical potentials rest on energies at 0 K in r²SCAN, by our DFT code, of the elements, the host and any competing phases, each relaxed within its symmetry and searched for lower magnetic states in small cells. Those phases were picked from lists of known and predicted crystals by earlier calculations and learned potentials' estimates, so one may have been missed. Unmeasured cells that seem to be only the host with a little of the guest weren't counted.", "The potentials depend on a compound of which our lists have no measured structure. If it isn't really so stable, the defect would usually cost less."], "on HSE06": ["Our DFT code then relaxed the perfect cell and two of the defect's structures in HSE06, on the same lattice. The perfect cell's atoms hardly moved. The valence-band top is the perfect cell's highest level, moved by HSE06's step from its k-point to the true top, and the gap of 2.4 eV is HSE06's by our DFT code.", "At each structure's end our DFT code searched for a lower electronic state, with the net spin free. The atoms were held in that search, so it can miss a state that is lower only once they have moved. For the states that count it found none more than 0.03 eV lower.", "With r²SCAN, VASP also relaxed the states that are stable or nearly so in a larger supercell, of 128 atoms whose images lie 16.0 Å apart, and corrected them likewise. That changed their energies by −0.03 eV at +1. HSE06 wasn't run in that cell, and its energies at those charges are given the same changes. Any other charge takes the change of the nearest one that was repeated.", "As the Fermi level rises through the gap, the defect's charge goes from +1 to 0. (+1/0) is shallow: no deeper state of its electron was found, and a hydrogen-like model with a calculated band mass of 0.14 free-electron masses binds it by roughly 0.021 eV. No negative state was found to be stable in the gap.", "Counting from the valence-band top, the study from r²SCAN's energies, in the same gap, has (+1/0) shallow, about 0.021 eV from the conduction-band bottom by a hydrogen-like model.", "At a charge of +1, it has 4 Zn at 2.66 Å and 6 Se at 2.84 Å.", "In HSE06 some of the charge is in a band at a charge of 0, so that state is left out.", "The defect's own relaxation in HSE06 gained 0.00 eV at +1.", "These further numbers aren't settled. A state at a charge of 0 isn't counted, since some of the charge is in a band. If it is counted, then by HSE06's own states, at +1 and 0, (+1/0) lies 0.80 eV inside the conduction band. The energy of so spread an electron depends on the cell. At its one k-point, the perfect crystal's lowest empty level lies 1.12 eV above the conduction-band bottom, and the electron gains up to 0.11 eV by exchange with itself.", "A shallow level's depth isn't the hybrid's own, since the model takes the mass and permittivity that the study in r²SCAN used. HSE06 often makes so wide a gap too narrow, by a few tenths of an eV or, in the widest, by over 2 eV, so levels may lie further from one edge or both than is given, and one just inside the true gap may be missed."], "on DD-RSH-CAM": ["Our DFT code then relaxed the perfect cell and two of the defect's structures in DD-RSH-CAM, on the same lattice. The perfect cell's atoms hardly moved. The valence-band top is the perfect cell's highest level, moved by DD-RSH-CAM's step from its k-point to the true top, and the gap of 3.1 eV is DD-RSH-CAM's by our DFT code. DD-RSH-CAM's share of exact exchange falls from 100% at short range to 16% at long range, which is the inverse of the crystal's electronic permittivity, and is half way between at 0.4 Å.", "At each structure's end our DFT code searched for a lower electronic state, with the net spin free. The atoms were held in that search, so it can miss a state that is lower only once they have moved. For the states that count it found none more than 0.03 eV lower.", "With r²SCAN, VASP also relaxed the states that are stable or nearly so in a larger supercell, of 128 atoms whose images lie 16.0 Å apart, and corrected them likewise. That changed their energies by −0.03 eV at +1. DD-RSH-CAM wasn't run in that cell, and its energies at those charges are given the same changes. Any other charge takes the change of the nearest one that was repeated.", "As the Fermi level rises through the gap, the defect's charge goes from +1 to 0. (+1/0) is shallow: no deeper state of its electron was found, and a hydrogen-like model with a calculated band mass of 0.14 free-electron masses binds it by roughly 0.021 eV. No negative state was found to be stable in the gap.", "Counting from the valence-band top, the study from r²SCAN's energies, in HSE06's gap of 2.4 eV, has (+1/0) shallow, about 0.021 eV from the conduction-band bottom by a hydrogen-like model.", "At a charge of +1, it has 4 Zn at 2.67 Å and 6 Se at 2.81 Å.", "In DD-RSH-CAM some of the charge is in a band at a charge of 0, so that state is left out.", "The defect's own relaxation in DD-RSH-CAM gained 0.01 eV at +1.", "These further numbers aren't settled. A state at a charge of 0 isn't counted, since some of the charge is in a band. If it is counted, then by DD-RSH-CAM's own states, at +1 and 0, (+1/0) lies 0.62 eV inside the conduction band. The energy of so spread an electron depends on the cell. At its one k-point, the perfect crystal's lowest empty level lies 1.11 eV above the conduction-band bottom, and the electron gains up to 0.26 eV by exchange with itself.", "A shallow level's depth isn't the hybrid's own, since the model takes the mass and permittivity that the study in r²SCAN used."]}, "run_times": ["HSE06 single point, with a search for lower states, in our DFT code (54 atoms): 14 s on one H200.", "HSE06 relaxation, with a search for lower states, in our DFT code (54 atoms): 12 s on one H200.", "HSE06 band edges of the host in our DFT code (2 atoms): 4 s on 16 vCPUs (AMD EPYC).", "HSE06 relaxation, with a search for lower states, in our DFT code, 2 runs (55 atoms): 139 to 278 s each on 8 vCPUs (AMD EPYC).", "DD-RSH-CAM single point, with a search for lower states, in our DFT code (54 atoms): 19 s on one H100.", "DD-RSH-CAM relaxation, with a search for lower states, in our DFT code (54 atoms): 18 s on one H100.", "DD-RSH-CAM band edges of the host in our DFT code (2 atoms): 8 s on 16 vCPUs (AMD EPYC).", "DD-RSH-CAM relaxation, with a search for lower states, in our DFT code, 2 runs (55 atoms): 206 to 283 s each on 8 vCPUs (AMD EPYC).", "HSE06 single point of a reference in our DFT code (1 atoms): 14 s on 8 vCPUs (AMD EPYC).", "r²SCAN single point, with a search for lower states, in our DFT code, 2 runs (54 to 55 atoms): 34 to 37 s each on 8 vCPUs (AMD EPYC).", "r²SCAN single point of a reference in our DFT code (1 atoms): 3 s on 8 vCPUs (AMD EPYC)."]}